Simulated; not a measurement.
{"formula": "C18H48GeSi3Sn", "space_group": "R3", "property": "Bader charges", "method": {"name": "r²SCAN+rVV10, with Bader's analysis of the density", "program": "our DFT code", "known_error": "In our tests on over 100 crystals, our DFT code's and VASP's mean charges of an element differed by 0.01 e in the median, and by about 0.3 e at most, in perchlorates, where our DFT code's match a calculation with all the electrons."}, "notes": ["Sites are numbered by element in the order of the structure's list, and are given only where an element's atoms differ by 0.05 e or more.", "A Bader charge is not an oxidation state: in a salt it's usually smaller, and in an alloy it also counts how the atoms share the space.", "Our own script averages the atoms' charges, and gives any maximum of the density on a bond between two like atoms of a non-metal or metalloid to those atoms.", "The values leave out spin–orbit coupling.", "The remaining notes are on the crystal's structure and ground state.", "In a crystal of molecules, the gap in r²SCAN+rVV10 was typically 35 to 45% narrower than by G₀W₀ in our tests."], "values": {"mean_charges_e": {"Sn": 1.21, "Ge": -0.69, "Si": 2.36, "C": -0.44, "H": 0.01}, "charges_of_unlike_sites_e": {"C1": -0.3, "C2": -0.77, "C3": -0.01, "C4": -0.77, "C5": -0.77, "C6": -0.02}, "mean_basin_volumes_Å3": {"Sn": 20.7, "Ge": 27.2, "Si": 7.8, "C": 12.1, "H": 7.4}}, "structure": {"cell": {"a": 14.443, "c": 10.913}, "sites": [["Sn", "3a", 0, 0, -0.0003], ["Ge", "3a", 0, 0, 0.2386], ["Si", "9b", 0.0562, 0.8822, 0.3167], ["C", "9b", 0.0228, 0.1523, 0.9297], ["C", "9b", 0.0235, 0.8596, 0.4846], ["C", "9b", 0.0549, 0.1702, 0.795], ["C", "9b", 0.0583, 0.2629, 0.296], ["C", "9b", 0.0941, 0.6793, 0.9056], ["C", "9b", 0.1758, 0.4305, 0.6181], ["H", "9b", -0.0048, 0.1062, 0.7373], ["H", "9b", -0.0105, 0.4371, 0.9948], ["H", "9b", 0.01, 0.7535, 0.1425], ["H", "9b", 0.0098, 0.6947, 0.2845], ["H", "9b", 0.0404, 0.268, 0.1997], ["H", "9b", 0.0434, 0.8683, 0.7778], ["H", "9b", 0.0532, 0.9348, 0.5343], ["H", "9b", 0.0599, 0.8164, 0.5255], ["H", "9b", 0.0616, 0.2451, 0.7622], ["H", "9b", 0.0877, 0.2145, 0.9847], ["H", "9b", 0.0994, 0.4168, 0.0146], ["H", "9b", 0.0998, 0.3636, 0.5854], ["H", "9b", 0.1439, 0.7662, 0.9101], ["H", "9b", 0.1879, 0.125, 0.4995], ["H", "9b", 0.1838, 0.4168, 0.7149], ["H", "9b", 0.1865, 0.7602, 0.5691]], "relaxed_in": "r²SCAN+rVV10", "starting_structure": "a measured one from the Crystallography Open Database"}, "ground_state": {"method": "r²SCAN+rVV10", "program": "our DFT code", "energy_above_hull_meV_per_atom": 72, "magnetic_order": "none"}, "run_times": {"this_property": ["Our DFT code, r²SCAN+rVV10 single point with Bader charges (71 atoms, 4×4×4 k-mesh): 31 s on 16 vCPUs (AMD EPYC)."]}}